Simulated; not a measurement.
{"formula": "Mg14TiCu", "space_group": "Amm2", "property": "Bader charges", "method": {"name": "r²SCAN, with Bader's analysis of the density", "program": "our DFT code", "known_error": "In our tests on over 100 crystals, our DFT code's and VASP's mean charges of an element differed by 0.01 e in the median, and by about 0.3 e at most, in perchlorates, where our DFT code's match a calculation with all the electrons."}, "notes": ["Sites are numbered by element in the order of the structure's list, and are given only where an element's atoms differ by 0.05 e or more.", "A Bader charge is not an oxidation state: in a salt it's usually smaller, and in an alloy it also counts how the atoms share the space.", "Our own script averages the atoms' charges, and gives any maximum of the density on a bond between two like atoms of a non-metal or metalloid to those atoms.", "Electrons between the atoms, as in an electride, count as an atom's unless the density has a maximum there.", "The remaining notes are on the crystal's structure and ground state.", "r²SCAN can give a metal moments that are too large, or that the real one lacks, and can choose the wrong order."], "values": {"mean_charges_e": {"Mg": 0.62, "Ti": -3.71, "Cu": -3.69}, "charges_of_unlike_sites_e": {"Mg1": 0.27, "Mg2": -0.8, "Mg3": 0.35, "Mg4": 0.89, "Mg5": 0.42, "Mg6": 0.96, "Mg7": 1.0}, "mean_basin_volumes_Å3": {"Mg": 15.7, "Ti": 57.0, "Cu": 49.1}, "electrons_outside_the_atoms_per_formula_unit": 1.28}, "structure": {"cell": {"a": 9.951, "b": 6.216, "c": 10.948}, "sites": [["Mg", "2a", 0, 0, 0], ["Mg", "2a", 0, 0, 0.4987], ["Mg", "4c", 0.2502, 0, 0.6631], ["Mg", "4c", 0.268, 0, 0.1574], ["Mg", "4d", 0, 0.2466, 0.2505], ["Mg", "4e", 0.5, 0.2417, 0.7559], ["Mg", "8f", 0.2618, 0.2497, 0.9179], ["Ti", "2b", 0.5, 0, 0.5084], ["Cu", "2b", 0.5, 0, 0.9936]], "relaxed_in": "r²SCAN", "starting_structure": "a calculated one from the Alexandria database"}, "ground_state": {"method": "r²SCAN", "program": "our DFT code", "energy_above_hull_meV_per_atom": 80, "magnetic_order": "antiferromagnetic"}, "notes_on_the_results": {"notes": ["The density has maxima away from the nuclei, whose 1.28 electrons per formula unit belong to no atom.", "The basins leave out 4% of the cell, where the density is under 0.001 electrons per bohr³ or belongs to no atom."]}, "run_times": {"this_property": ["Our DFT code, r²SCAN single point with Bader charges (32 atoms, 324 k-points, spin-polarised): 7.8 min on 16 vCPUs (Intel Xeon)."]}}